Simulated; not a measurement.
{"formula": "Pd3CrS4", "space_group": "P-43m", "property": "relaxed structure and formation energy", "method": {"name": "r²SCAN", "program": "dft", "known_error": "On compounds other than oxides and halides in our tests, it missed measured formation enthalpies by 0.06 eV per atom and volumes by 1.6% on average. Its competing phases and elements may have used any of our builds. Put on one zero, their energies agreed within 0.13 meV per atom in nine of ten, but about one magnetic run in fifty ended in another state."}, "notes": ["A learned potential took the relaxation's first steps, and DFT finished it. No distortion of lower symmetry was looked for, except any that an order of spins or orbitals brings, so the crystal may be unstable against one.", "The hull is built from a list of measured and predicted phases of these elements, in the same method. Most of those were relaxed by a learned potential and then loosely by DFT, which in a few left the potential's cell as it was.", "In our tests the cohesive energies of 22 transition metals missed by 0.4 eV per atom on average, and a compound carries its elements' errors in proportion.", "The states at the Fermi level are averaged over about 0.1 eV.", "Our list of phases has no other structure of this formula, so none was compared."], "structure": {"cell": {"a": 5.598}, "sites": [["Pd", "3c", 0, 0.5, 0.5], ["Cr", "1b", 0.5, 0.5, 0.5], ["S", "4e", 0.2751, 0.2751, 0.2751]], "relaxed_in": "r²SCAN", "before_relaxation": {"source": "a calculated one from the Alexandria database", "space_group": "P-43m", "cell": {"a": 5.636}, "sites": [["Pd", "3c", 0, 0.5, 0.5], ["Cr", "1b", 0.5, 0.5, 0.5], ["S", "4e", 0.2746, 0.2746, 0.2746]]}}, "values": {"formation_energy_eV_per_atom": -0.396, "energy_above_hull_meV_per_atom": 226, "cohesive_energy_eV_per_atom": 3.85, "band_gap_eV": 0.0, "states_at_fermi_level_per_eV_per_atom": 0.65, "unenhanced_sommerfeld_coefficient_mJ_per_K2_per_mol_of_atoms": 1.53, "density_g_per_cm3": 4.73, "volume_Å3_per_atom": 21.93, "magnetic_order": "none", "dimensions_of_bonding": 3, "is_polar": false, "nearest_neighbours_Å": {"Cr–S": 2.18, "Pd–S": 2.35}, "neighbours": {"Pd": "4 S at 2.35 Å and 2 Cr at 2.80 Å [PdS₄ tetrahedron, angles 98 to 115°]", "Cr": "4 S at 2.18 Å and 6 Pd at 2.80 Å [CrS₄ tetrahedron]", "S": "1 Cr at 2.18 Å and 3 Pd at 2.35 Å"}, "shortest_distances_of_other_pairs_Å": {"Pd–Pd": 3.96}, "lowest_mixture_of_other_formulas": [{"formula": "PdS", "space_group": "P4_2/m", "share_of_atoms": 0.528, "formation_energy_eV_per_atom": -0.467, "structure_is_from": "the Materials Project"}, {"formula": "Cr2S3", "space_group": "R-3", "share_of_atoms": 0.312, "formation_energy_eV_per_atom": -1.044, "structure_is_from": "the Materials Project"}, {"formula": "Pd16S7", "space_group": "I-43m", "share_of_atoms": 0.16, "formation_energy_eV_per_atom": -0.315, "structure_is_from": "the Materials Project"}], "energy_above_that_mixture_meV_per_atom": 226}, "notes_on_the_results": {"notes": ["Through its 4 S, Pd shares edges with 2 Cr, and corners with 8 Pd (Pd–S–Pd 114°). Through its 4 S, Cr shares edges with 6 Pd.", "The formation energy is relative to fcc Pd (ferromagnetic in r²SCAN, unlike the real metal; the moments lower that metal by about 10 meV per Pd atom), antiferromagnetic bcc Cr and orthorhombic S₈.", "No lower state came from starting with parallel or opposed spins."]}, "run_times": {"relaxation_and_ground_state": ["The learned potential PET-OMat, first guess at the structure, which DFT may not use (8 atoms): 10 s on 4 vCPUs (AMD EPYC).", "r²SCAN single point, 12 runs: from 4 s (8 atoms, 256 k-points, light settings) to 56 s (8 atoms, 256 k-points, spin-polarised, light settings) on 4 vCPUs (AMD EPYC), summing to 4.0 min.", "r²SCAN single point, 4 runs (16 atoms, 128 k-points, spin-polarised, light settings): 9 to 20 s each on 16 vCPUs (AMD EPYC), summing to 56 s.", "r²SCAN relaxation (8 atoms, 256 k-points, 6 steps): 15 s on 4 vCPUs (AMD EPYC).", "r²SCAN relaxation, 6 runs (spin-polarised, 6 steps): from 10 s (8 atoms, 256 k-points) to 23 s (16 atoms, 5×5×5 k-mesh) on 16 vCPUs (AMD EPYC), summing to 1.8 min.", "r²SCAN single point with band energies (8 atoms, 256 k-points, bands at 68 k-points): 18 s on 4 vCPUs (AMD EPYC).", "Together these used 63 vCPU-minutes."]}}